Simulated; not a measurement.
{"formula": "TaRu3", "space_group": "P-6m2", "property": "dilute substitutional solute", "of": {"solute": "Al"}, "method": {"name": "r²SCAN supercell, relaxed in a fixed cell and corrected for its strain", "program": "dft", "known_error": "In pure non-magnetic metals, plain r²SCAN missed 22 measured heats of solution by 0.13 eV on average and up to 0.5, 32 changes of volume by 0.6 Å³ and up to 3.8, with transition metals' the worst, and 18 bindings with a vacancy by 0.07 eV and up to 0.2, and all three heats at saturation were 0.3 to 0.7 eV too high; no compound was checked."}, "notes": ["One atom of Al took the place of one of Ta or Ru in a supercell of 48 atoms that repeats every 9.5 Å, and the atoms were relaxed in the fixed cell. Each of three unlike sites was calculated.", "No site between the atoms was calculated. Each relaxation kept its starting symmetry, so a lower form with less would have been missed. Zero-point motion and the entropy of vibrations are left out.", "An element's sites are numbered in the order in which the structure lists them.", "The values leave out spin–orbit coupling."], "caution": "The crystal's structure or ground state is in some doubt; see the notes after the results.", "structure": {"cell": {"a": 2.754, "c": 8.909}, "sites": [["Ta", "1a", 0, 0, 0], ["Ru", "1b", 0, 0, 0.5], ["Ru", "2h", "1/3", "2/3", 0.2661]], "relaxed_in": "r²SCAN", "starting_structure": "an ordered model of a disordered alloy, made by putting other elements into a structure from the Materials Project or the Crystallography Open Database and relaxing it with the learned potential PET-OMat"}, "values": {"replaces": "Ta", "heat_of_solution_from_its_element_eV": -2.06, "chemical_potential_of_the_replaced_atom_for_that_heat_from_its_element_eV": -1.07, "heat_of_solution_at_saturation_eV": 0.2, "change_of_volume_Å3_per_solute_atom": -3.8}, "ground_state": {"method": "r²SCAN", "program": "dft", "energy_above_hull_meV_per_atom": 311, "magnetic_order": "none"}, "notes_on_the_results": {"notes": ["Its heat of solution on Ta is −2.06 eV, counted from fcc Al (space group Fm-3m), so dissolving it gives off heat. That is for the growth of the host that favours the solute most, with a chemical potential, counted from the element at 0 K, of −1.07 eV for Ta, in equilibrium with elemental Ru. It would be −0.75 eV on Ru2 and −0.67 eV on Ru1, in the growth that favours each. At saturation the heat on Ta is 0.20 eV, with chemical potentials, counted from the elements at 0 K, of −2.26 eV for Al and −1.07 eV for Ta, in equilibrium with elemental Ru and solid Ru₂TaAl from the Materials Project. The higher that is, the less dissolves. The host lies 311 meV per atom above its competing phases, which set the chemical potentials. Its own atoms' are on average that much higher, and one element's may be several times that, which would shift the heats.", "Relaxing moves the nearest atoms: 6 Ta by 0.03 Å inwards on average; 6 Ru by 0.02 Å inwards on average. By the cell's stress and the host's bulk modulus, each atom of Al would shrink the crystal by 3.8 Å³, or 26% of a mean atom's volume. For the fixed cell's strain, 0.01 eV has been taken off its energy there. No moment was put on the solute.", "The remaining notes are on the crystal's structure and ground state.", "Another structure of this formula, one from the Materials Project in space group Pm-3m, lies 246 meV per atom below the crystal."]}, "run_times": {"this_property": ["Choice of a supercell: 5 s on 16 vCPUs (AMD EPYC).", "r²SCAN single point, 3 runs (4 atoms, 2,592 k-points): 9 to 12 s each on 4 vCPUs, summing to 32 s.", "r²SCAN single point, 6 runs (48 atoms): from 39 s (25 k-points, spin-polarised) to 2.2 min (6×6×6 k-mesh) on 16 vCPUs (AMD EPYC), summing to 8.0 min.", "r²SCAN relaxation in a fixed cell, 6 runs (48 atoms, 25 k-points): from 30 s (4 steps) to 36 s (5 steps) on 16 vCPUs (AMD EPYC), summing to 3.2 min.", "Together these used 3.0 vCPU-hours.", "Its runs, timed or not, include those on the perfect crystal, but not any shared ones behind its elements' energies and its competing phases."]}}